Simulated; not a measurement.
{"formula": "AlSb", "crystal": "AlSb", "space_group": "F-43m", "property": "how much a point defect lowers the lattice thermal conductivity", "of": {"defect": "Zn on Al's site", "site": "4a (0, 0, 0)", "charge": -1, "unpaired_electrons": 0, "guest's_distance_from_that_site_in_r²SCAN_Å": 0.0, "masses_amu": {"Zn": 65.4, "Al": 27.0}, "1e20_per_cm3_as_percent_of_the_atoms": 0.3}, "series": ["Defects on Al's site in AlSb, at a charge of −1, as scatterers of heat", "Zn on Al's site in AlSb, at each charge, as a scatterer of heat", "Zn on Al's site in different crystals, at a charge of −1, as a scatterer of heat"], "method": {"programs": "VASP 6.6.1 for the forces, phono3py 4.13 for three-phonon scattering and the Boltzmann equation, FourPhonon 1.3 for four-phonon scattering, and our own scripts for the sum over the three lowest branches, isotope scattering (by Tamura's formula), relaxations, force constants and T-matrix", "steps": ["The defect's spin and starting structure were taken from a separate search of ours in VASP, among several structures. By that search's energies in r²SCAN+rVV10, set against HSE06's band edges, this is its stable charge for Fermi levels from 0.06 to 1.76 eV above the valence-band top, in a gap of 1.76 eV.", "It was relaxed in r²SCAN in supercells of 64 and 216 sites, and from r²SCAN's structure in HSE06 and in PBEsol in 64, each at that method's own lattice constants, in a uniform background charge. Since one k-point can distort a defect in the small supercell, r²SCAN relaxed it there with 4 symmetric ones, and the force that one alone then leaves was taken out of the other two methods' relaxations. Its distances and stretching constants are given for the large supercell in r²SCAN, and for the small one in the other two.", "In each of those, force constants were calculated for the guest and its first neighbours, and for any far-moved or spin-bearing atoms and their neighbours, by moves of ±0.02 Å, with symmetry used for equivalent atoms. In r²SCAN's small supercell that was done for the nearest 17 atoms, out to about the second neighbours, and every method takes the outer ones' part from there. HSE06 and PBEsol take the change from the small supercell to the large one from r²SCAN. Further out, to about 12 Å, the change in the force constants comes from the defect's strain and the pure crystal's third-order constants.", "Each phonon's rate of scattering is the T-matrix's, which holds to all orders for one defect in an endless crystal (after Mingo and others, 2010). It's averaged over the defect's orientations, multiplied by the concentration, and added to the phonon's other rates. A rate that is given for a frequency is a weighted mean over the phonons within about 12% of it, each scaled to it as the fourth power (or within about 20% and as the square, for the pure crystal's). So near a sharp resonance it can be far from the rate at that very frequency. Mass and bonds interfere, so their separate parts don't add up to the whole. A resonance here is a frequency at which one scattering channel's phase shift rises through an odd multiple of π/2, where that channel scatters as strongly as it can. It may be sharp or very broad, and is counted only if the shift goes on by at least 0.1π before it falls back. The shifts are found with the crystal's spectrum smoothed over about 0.2% of its highest frequency, so a resonance that needs a sharper feature of that spectrum, such as a flat band's edge, isn't counted. In 200 tests on coarser grids of frequencies and wavevectors, 96% gave the same result within 3%. In the others the lowest resonance moved by up to 60%, or was found on only one grid.", "The pure crystal was relaxed in each method, at 0 K and with no thermal expansion. HSE06's was relaxed in r²SCAN with the hybrid's change in the forces and stress added, as found in a supercell of 64 atoms.", "Its harmonic force constants come from moving each atom by ±0.02 Å, in r²SCAN in a supercell of 216 atoms. HSE06's and PBEsol's are those, plus the method's own difference from r²SCAN in 64 atoms. Each supercell has one k-point, away from Γ, and a cutoff of 420 eV. The dipoles' long-range part has VASP's Born charges in PBEsol, and the electronic permittivity in r²SCAN from our DFT code. It's multiplied by 1.05 in HSE06 and 0.91 in PBEsol, as fitted to their distant force constants.", "Its third- and fourth-order constants were fitted to the forces in small, randomly shaken supercells, in r²SCAN and in PBEsol. HSE06 has no fit of its own. It takes r²SCAN's, with the third order multiplied by 1.04, the ratio of the two methods' cubic forces in one shaken supercell.", "The conductivity is the lattice's alone, with three-phonon, four-phonon and natural isotope scattering, and is a mean over directions unless one is named. Relaxation times were summed over a mesh of 29,791 wavevectors, except in the three lowest branches, which our own script summed over 6,000 distinct ones that crowd towards Γ. There the three- and four-phonon rates are interpolated, with the three-phonon ones near Γ calculated on meshes two and four times as fine. For longer waves than were calculated, both are taken to fall as the square of the frequency. What the full solution of the Boltzmann equation adds to the relaxation times' result was taken from a mesh of 9,261 wavevectors, and the tunnelling between branches was added."], "known_error": "This method missed our pass mark against measurements at 300 K. For 11 impurities that give few free carriers, r²SCAN's added thermal resistivity is typically off by a factor of 1.6, either way, where the mark was 1.5. The worst three are off by 2.5 to 3, and the conductivity itself typically by 22%. Of 21 pairs of their samples that differ clearly, 15 are in the right order. A twelfth impurity gave no result. It's much worse for dopants that give free carriers. For five in Si, 3C-SiC and GaN, the measured added resistivity is typically four times r²SCAN's, and can be far more, probably because the carriers' own scattering is left out. So these values aren't those of a crystal with that many free carriers. The change in the force constants is cut off beyond the nearest atoms, in every method alike. Against r²SCAN's own forces for a frozen sound wave, on ten dopants, that put the bonds' part of the scattering off by about 10% in the middle of the acoustic band, and by a typical factor of 1.5 (2.7 at worst) at the lowest frequencies tested, either way. Against published calculations of 12 defects, r²SCAN's added resistivity is within 40% for nine. For three shallow dopants it's about two to four times smaller than theirs, which we haven't explained."}, "results": {"r²SCAN": {"mean_conductivity_at_300_K_without_free_carriers_W_per_m_K": {"pure": 62.6, "1e17 per cm³": 62.5, "1e18 per cm³": 62.1, "1e19 per cm³": 57.8, "1e20 per cm³": 39.7, "1e21 per cm³": 18.2}, "defects_per_cm3_that_lower_it_by": {"a tenth": 1.4e+19, "half": 2.2e+20}, "with_1e20_defects_per_cm3": {"fall_at_300_K_percent": 37, "added_thermal_resistivity_at_300_K_m_K_per_kW": 9.2, "conductivity_at_300_K_with_part_of_the_scattering_W_per_m_K": {"the change of mass alone": 50.3, "the change of the bonds alone": 52.4}, "other_conductivities_W_per_m_K": {"at 200 K": {"pure": 104, "with_defects": 56.9}, "at 400 K": {"pure": 42.9, "with_defects": 30.2}, "at 600 K": {"pure": 25.1, "with_defects": 20.0}, "with boundaries that limit free paths to 20 nm, at 300 K": {"pure": 6.33, "with_defects": 5.23}, "with boundaries that limit free paths to 100 nm, at 300 K": {"pure": 17.9, "with_defects": 12.6}, "with boundaries that limit free paths to 1000 nm, at 300 K": {"pure": 42.6, "with_defects": 26.2}}, "below_which_half_of_the_heat_is_carried_by_relaxation_times_at_300_K": {"frequency_THz": {"pure": 1.9}, "free_path_nm": {"pure": 350}}, "mean_scattering_rates_of_phonons_at_300_K_per_ns": {"0.5 THz": {"by_the_defects": 0.011, "by_their_mass_alone": 0.007, "by_their_bonds_alone": 0.0031, "in_the_pure_crystal": 1.5}, "1 THz": {"by_the_defects": 0.33, "by_their_mass_alone": 0.16, "by_their_bonds_alone": 0.064, "in_the_pure_crystal": 2.8}, "1.5 THz": {"by_the_defects": 13, "by_their_mass_alone": 2.2, "by_their_bonds_alone": 1.2, "in_the_pure_crystal": 8.6}, "2 THz": {"by_the_defects": 34, "by_their_mass_alone": 8.7, "by_their_bonds_alone": 8.7, "in_the_pure_crystal": 19}, "3 THz": {"by_the_defects": 22, "by_their_mass_alone": 5.4, "by_their_bonds_alone": 11, "in_the_pure_crystal": 14}}}, "lowest_resonance": "none up to 3.7 THz, below which over 90% of the pure crystal's heat is carried", "the_guest's_neighbours": [{"to": "4 Sb", "distance_Å": 2.64, "stretching_constant_eV_per_Å2": 3.9}], "Al's_neighbours_in_the_pure_crystal": [{"to": "4 Sb", "distance_Å": 2.68, "stretching_constant_eV_per_Å2": 5.0}], "principal_stiffnesses_against_moving_that_atom_alone_eV_per_Å2": {"Zn": [5.7, 5.7, 5.7], "Al in the pure crystal": [8.2, 8.2, 8.2]}}, "PBEsol": {"mean_conductivity_at_300_K_without_free_carriers_W_per_m_K": {"pure": 40.7, "1e17 per cm³": 40.7, "1e18 per cm³": 40.5, "1e19 per cm³": 39.0, "1e20 per cm³": 30.6, "1e21 per cm³": 16.2}, "defects_per_cm3_that_lower_it_by": {"a tenth": 2.7e+19, "half": 5e+20}, "with_1e20_defects_per_cm3": {"fall_at_300_K_percent": 25, "added_thermal_resistivity_at_300_K_m_K_per_kW": 8.1, "conductivity_at_300_K_with_part_of_the_scattering_W_per_m_K": {"the change of mass alone": 35.6, "the change of the bonds alone": 37.5}, "other_conductivities_W_per_m_K": {"at 200 K": {"pure": 68.7, "with_defects": 46.0}, "at 400 K": {"pure": 28.0, "with_defects": 22.6}, "at 600 K": {"pure": 16.6, "with_defects": 14.5}, "with boundaries that limit free paths to 20 nm, at 300 K": {"pure": 5.02, "with_defects": 4.31}, "with boundaries that limit free paths to 100 nm, at 300 K": {"pure": 12.2, "with_defects": 9.49}, "with boundaries that limit free paths to 1000 nm, at 300 K": {"pure": 25.9, "with_defects": 19.0}}, "below_which_half_of_the_heat_is_carried_by_relaxation_times_at_300_K": {"frequency_THz": {"pure": 1.3}, "free_path_nm": {"pure": 400}}, "mean_scattering_rates_of_phonons_at_300_K_per_ns": {"0.5 THz": {"by_the_defects": 0.014, "by_their_mass_alone": 0.0087, "by_their_bonds_alone": 0.0036, "in_the_pure_crystal": 1.7}, "1 THz": {"by_the_defects": 0.53, "by_their_mass_alone": 0.23, "by_their_bonds_alone": 0.089, "in_the_pure_crystal": 3.1}, "1.5 THz": {"by_the_defects": 24, "by_their_mass_alone": 4.3, "by_their_bonds_alone": 2.8, "in_the_pure_crystal": 17}, "2 THz": {"by_the_defects": 22, "by_their_mass_alone": 7.2, "by_their_bonds_alone": 9.0, "in_the_pure_crystal": 35}, "3 THz": {"by_the_defects": 6.0, "by_their_mass_alone": 1.9, "by_their_bonds_alone": 3.8, "in_the_pure_crystal": 35}}}, "lowest_resonance": "none up to 3.3 THz, below which over 90% of the pure crystal's heat is carried", "the_guest's_neighbours": [{"to": "4 Sb", "distance_Å": 2.62, "stretching_constant_eV_per_Å2": 4.1}], "Al's_neighbours_in_the_pure_crystal": [{"to": "4 Sb", "distance_Å": 2.67, "stretching_constant_eV_per_Å2": 5.0}], "principal_stiffnesses_against_moving_that_atom_alone_eV_per_Å2": {"Zn": [5.8, 5.8, 5.8], "Al in the pure crystal": [7.9, 7.9, 7.9]}}}, "structure": {"host": {"cell_in_Å": {"r²SCAN": {"a": 6.184}, "PBEsol": {"a": 6.169}}, "sites_in_r²SCAN": [["Al", "4a", 0.0, 0.0, 0.0], ["Sb", "4c", 0.25, 0.25, 0.25]], "starting_structure": "a measured one from the Crystallography Open Database"}, "the_guest's_place_in_r²SCAN_as_fractions_of_the_cell": [0.0, 0.0, 0.0], "nearby_atoms_in_r²SCAN_in_Å_from_the_guest_with_x_along_a_and_y_in_the_plane_of_a_and_b": [["Zn", 0.0, 0.0, 0.0], ["Sb", 1.52, 1.52, 1.52], ["Sb", -1.52, -1.52, 1.52], ["Sb", -1.53, 1.52, -1.52], ["Sb", 1.52, -1.53, -1.52], ["Al", 3.07, 3.07, 0.03], ["Al", -3.08, -3.07, 0.03], ["Al", -3.08, 0.03, -3.07], ["Al", -0.03, 3.07, -3.08], ["Al", 3.07, 0.03, 3.07], ["Al", -0.03, -3.07, 3.08], ["Al", 3.08, -3.07, -0.03], ["Al", 0.03, -3.08, -3.08], ["Al", 3.07, -0.03, -3.07], ["Al", -3.08, 3.07, -0.03], ["Al", -3.08, -0.03, 3.07], ["Al", 0.03, 3.07, 3.08]]}, "notes": {"on all the methods": ["These values are for this defect alone, spread at random, with no clusters or precipitates. The higher concentrations may be far more than the crystal can dissolve.", "A charged defect comes with free carriers or with other defects that balance its charge, and their own scattering is left out, as is any heat that carriers conduct. For a shallow dopant, the free carriers can scatter more than the dopant does.", "The charge's pull on the ions is included only within the supercell. In 16 tests in r²SCAN, carrying it on to 11 Å by Coulomb's law typically raised the added resistivity by about 10% (from −4 to +21%), so it's probably a little low here, unless other charges screen that pull. The rates at the lowest frequencies typically rose by half, and at most nearly threefold, while some others fell. In 56 more tests it moved the lowest resonance by over 10% in about a tenth, and at most by a factor of two.", "Spin–orbit coupling is left out.", "In r²SCAN, the added resistivity at 1e20 per cm³ changes by 0.66% without the finest mesh of wavevectors, by relaxation times, and by 0.54% if the second neighbours' own force constants come from the strain alone.", "The pure crystal's own force constants and scattering rates were calculated once beforehand, in 218 core-hours, which the runs below leave out.", "VASP prints its BRMIX warning once in a charged cell's first, rough run, since that starts from neutral atoms' density. That one is harmless."], "on PBEsol": ["Left free, it lost some of the symmetry of r²SCAN's structure in the small supercell, but gained only 2 meV by that. The single k-point lacks that symmetry too and is the likely cause, so it was relaxed again with the symmetry held, and that is the structure used."]}, "run_times": ["r²SCAN relaxation in VASP, 3 runs (64 to 216 atoms): 973 to 1,944 s each on 32 vCPUs (AMD EPYC, Intel Xeon).", "r²SCAN relaxation in VASP (64 atoms): 252 s on 16 vCPUs (AMD EPYC).", "r²SCAN force constants in VASP (64 atoms): 597 s on 16 vCPUs (Intel Xeon).", "the change in the force constants, and the supercell's stability, 4 runs: 1 to 2 s each on 4 vCPUs (AMD EPYC, Intel Xeon).", "r²SCAN force constants in VASP, 2 runs (216 atoms): 1,223 to 2,176 s each on 32 vCPUs (AMD EPYC, Intel Xeon).", "the T-matrix, and the Boltzmann equation in phono3py, 3 runs: 312 to 348 s each on 16 vCPUs (AMD EPYC, Intel Xeon).", "the scattering's phase shifts, for any resonances, 3 runs: 60 to 81 s each on 16 vCPUs (AMD EPYC, Intel Xeon).", "HSE06 relaxation in VASP (64 atoms): 666 s on 16 vCPUs (Intel Xeon).", "HSE06 force constants in VASP (64 atoms): 1,432 s on 16 vCPUs (AMD EPYC).", "PBEsol relaxation in VASP, 2 runs (64 atoms): 84 to 267 s each on 16 vCPUs (AMD EPYC, Intel Xeon).", "PBEsol force constants in VASP (64 atoms): 192 s on 16 vCPUs (AMD EPYC)."]}